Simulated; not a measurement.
{"formula": "Cs2RbOCl", "space_group": "Cmcm", "property": "spin–orbit splittings at the band edges", "method": {"name": "r²SCAN with spin–orbit coupling", "program": "dft", "known_error": "In our tests on 11 semiconductors with no atom heavier than tellurium, r²SCAN's split-off energies were typically 5% under the measured ones (in Carrier and Wei, arXiv:cond-mat/0403409), while its gaps are usually too narrow, and its spin splittings have had only one test against measurement (Sakano et al., arXiv:1205.3005)."}, "notes": ["The bands, and so the gap, were made self-consistent with spin–orbit coupling, with no atom moved.", "The crystal has an inversion, which with time reversal keeps every level twofold, so no band's spins are split.", "Coordinates of k are in the reciprocal axes of the conventional cell.", "The remaining notes are on the crystal's structure and ground state.", "The gap in r²SCAN+rVV10 is typically 20 to 30% too narrow, by our tests."], "structure": {"cell": {"a": 4.241, "b": 14.531, "c": 10.546}, "sites": [["Cs", "8f", 0, 0.371, 0.0482], ["Rb", "4c", 0, 0.0642, 0.25], ["O", "4a", 0, 0, 0], ["Cl", "4c", 0, 0.734, 0.25]], "relaxed_in": "r²SCAN+rVV10", "starting_structure": "a calculated one from the Alexandria database"}, "values": {"r²SCAN_gap_without_the_coupling_eV": 1.67, "r²SCAN_gap_with_the_coupling_eV": 1.67, "valence_top_at": "zone-boundary point k = (0.5, 0.5, 0)", "conduction_bottom_at": "Γ", "valence_spin_splitting_meV": 0, "valence_spin_splitting_coefficient_α_eV_Å": 0, "conduction_spin_splitting_meV": 0, "conduction_spin_splitting_coefficient_α_eV_Å": 0}, "ground_state": {"method": "r²SCAN+rVV10", "program": "dft", "energy_above_hull_meV_per_atom": 25, "magnetic_order": "none"}, "notes_on_the_results": {"notes": ["Without the coupling, neither edge is a threefold level that lies clear of the other bands, so no split-off energy is given."]}, "run_times": {"this_property": ["r²SCAN single point, 2 runs (10 atoms): 5 s (48 k-points) and 18 s (144 k-points) on 4 vCPUs.", "r²SCAN single point with band energies, 2 runs (10 atoms, 48 k-points): 6 s (bands at 20 k-points) and 9 s (bands at 52 k-points) on 4 vCPUs (AMD EPYC).", "r²SCAN+SOC single point with band energies (10 atoms, 48 k-points, with a search for the band edges over many further k-points): 19 s on 16 vCPUs (Intel Xeon).", "Together these used 7.6 vCPU-minutes."]}}